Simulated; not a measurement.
{"formula": "Fr2PuO3", "space_group": "Cmc2_1", "property": "Bader charges", "method": {"name": "r²SCAN+U (U = 1 eV on Pu), with Bader's analysis of the density", "program": "our DFT code", "known_error": "In our tests on over 100 crystals, our DFT code's and VASP's mean charges of an element differed by 0.01 e in the median, and by about 0.3 e at most, in perchlorates, where our DFT code's match a calculation with all the electrons."}, "notes": ["A Bader charge is not an oxidation state: in a salt it's usually smaller, and in an alloy it also counts how the atoms share the space.", "Our own script averages the atoms' charges, and gives any maximum of the density on a bond between two like atoms of a non-metal or metalloid to those atoms.", "The values leave out spin–orbit coupling.", "The remaining notes are on the crystal's structure and ground state.", "Nearly all the compounds of Fr from which the hull is built are copies of like elements' compounds, so a missing competing phase is likelier than usual.", "r²SCAN+U can choose the wrong magnetic order, or give one to a crystal that really has none."], "caution": "The crystal's structure or ground state is in some doubt; see the notes after the results.", "values": {"mean_charges_e": {"Fr": 0.83, "Pu": 2.28, "O": -1.32}, "mean_basin_volumes_Å3": {"Fr": 38.5, "Pu": 18.9, "O": 18.1}}, "structure": {"cell": {"a": 11.815, "b": 7.781, "c": 6.536}, "sites": [["Fr", "8b", 0.1648, 0.141, 0], ["Pu", "4a", 0, 0.4182, 0.4704], ["O", "4a", 0, 0.1585, 0.4293], ["O", "8b", 0.1172, 0.4886, 0.7283]], "relaxed_in": "r²SCAN+U (U = 1 eV on Pu)", "starting_structure": "a guess, made by putting other elements into another crystal's structure, with its cell estimated from like compounds, by learned potentials and a fit to DFT's volumes"}, "ground_state": {"method": "r²SCAN+U", "program": "our DFT code", "energy_above_hull_meV_per_atom": 0, "magnetic_order": "antiferromagnetic"}, "notes_on_the_results": {"notes": ["The remaining notes are on the crystal's structure and ground state.", "The ground state's moments on plutonium are the spins alone, without the orbital moments that spin–orbit coupling brings. The real moments on plutonium, and their order, may be quite different, or they may vanish.", "An order of the f orbitals strains the crystal by up to 0.4% and shifts atoms by up to 0.04 Å, which is averaged out in the structure that is given."]}, "run_times": {"this_property": ["Our DFT code, r²SCAN+U single point with Bader charges (24 atoms, 72 k-points, spin-polarised): 2.6 min on 16 vCPUs (Intel Xeon)."]}}